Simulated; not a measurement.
{"formula": "Li4SnS4", "space_group": "Pnma", "property": "spin–orbit splittings at the band edges", "method": {"name": "r²SCAN with spin–orbit coupling", "program": "dft", "known_error": "In our tests on 11 semiconductors with no atom heavier than tellurium, r²SCAN's split-off energies were typically 5% under the measured ones (in Carrier and Wei, arXiv:cond-mat/0403409), while its gaps are usually too narrow, and its spin splittings have had only one test against measurement (Sakano et al., arXiv:1205.3005)."}, "notes": ["The bands, and so the gap, were made self-consistent with spin–orbit coupling, with no atom moved.", "The crystal has an inversion, which with time reversal keeps every level twofold, so no band's spins are split.", "The remaining notes are on the crystal's structure and ground state.", "The gap in r²SCAN is typically 20 to 30% too narrow, by our tests."], "caution": "The crystal's structure or ground state is in some doubt; see the notes after the results.", "structure": {"cell": {"a": 14.254, "b": 7.89, "c": 6.349}, "sites": [["Li", "4a", 0, 0, 0], ["Li", "4c", 0.0911, 0.25, 0.3732], ["Li", "8d", 0.1775, 0.5041, 0.822], ["Sn", "4c", 0.4084, 0.25, 0.8578], ["S", "4c", 0.0692, 0.25, 0.7648], ["S", "4c", 0.418, 0.25, 0.2342], ["S", "8d", 0.1603, 0.0003, 0.2135]], "relaxed_in": "r²SCAN", "starting_structure": "a calculated one from the Materials Project"}, "values": {"r²SCAN_gap_without_the_coupling_eV": 2.87, "r²SCAN_gap_with_the_coupling_eV": 2.86, "valence_top_at": "Γ", "conduction_bottom_at": "Γ", "valence_spin_splitting_meV": 0, "valence_spin_splitting_coefficient_α_eV_Å": 0, "conduction_spin_splitting_meV": 0, "conduction_spin_splitting_coefficient_α_eV_Å": 0}, "measured": ["Measured: band gap 3.54 eV (orthorhombic)."], "ground_state": {"method": "r²SCAN", "program": "dft", "energy_above_hull_meV_per_atom": 0, "magnetic_order": "none"}, "notes_on_the_results": {"notes": ["Without the coupling, neither edge is a threefold level that lies clear of the other bands, so no split-off energy is given.", "The remaining notes are on the crystal's structure and ground state.", "Learned potentials relaxed some other structures of this formula and put them higher, and DFT didn't calculate them, so one may still be lower."]}, "run_times": {"this_property": ["r²SCAN+SOC single point with band energies (36 atoms, 18 k-points, with a search for the band edges over many further k-points): 36 s on 16 vCPUs (AMD EPYC)."]}}